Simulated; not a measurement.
{"formula": "SrAg2O2", "space_group": "I4_1/amd", "property": "effective masses", "method": {"name": "r²SCAN without spin–orbit coupling or phonons, as the bare bands' conductivity masses, averaged over each edge's carriers at 300 K", "program": "The DFT code and BoltzTraP2 26.3.1", "known_error": "In our tests against HSE06 with spin–orbit coupling, r²SCAN's mean masses were 8% off for the electrons of 12 semiconductors and 13% off for the holes of nine, which were mostly too light."}, "notes": ["A carrier's mass is the harmonic mean over directions.", "The distance to the next band is the least at one k-point, among the states within 0.1 eV of the edge.", "The remaining notes are on the crystal's structure and ground state.", "r²SCAN puts Cu's and Ag's filled d levels too high, so such a compound's gap is typically 0.8 to 1.5 eV too narrow, and can close."], "structure": {"origin_choice": 2, "cell": {"a": 5.613, "c": 10.589}, "sites": [["Ag", "8c", 0, 0, 0], ["Sr", "4b", 0, 0.25, 0.375], ["O", "8e", 0, 0.25, 0.1464]], "relaxed_in": "r²SCAN", "starting_structure": "a calculated one, made by putting other elements into a structure from the Materials Project or the Crystallography Open Database and relaxing it with the learned potential PET-OMat"}, "values": {"electron_mass_mₑ": 0.84, "electron_masses_by_direction_mₑ": {"in the ab plane": 2.0, "along c": 0.39}, "electron_density_of_states_mass_mₑ": 1.3, "effective_density_of_conduction_states_at_300_K_per_cm3": 3.6e+19, "conduction_bottom_at": "Γ", "distance_to_the_next_conduction_band_eV": 0.56, "hole_mass_mₑ": 1.5, "hole_masses_by_direction_mₑ": {"in the ab plane": 1.2, "along c": 2.8}, "hole_density_of_states_mass_mₑ": 2.4, "effective_density_of_valence_states_at_300_K_per_cm3": 9.3e+19, "valence_top_at": "Γ", "distance_to_the_next_valence_band_eV": 0.0}, "ground_state": {"method": "r²SCAN", "program": "dft", "energy_above_hull_meV_per_atom": 49, "magnetic_order": "none"}, "notes_on_the_results": {"notes": ["Two bands meet at the valence top.", "The remaining notes are on the crystal's structure and ground state.", "The crystal's relaxation began in space group C2/c with 10 atoms in the primitive cell, and ended within 0.03 Å of the higher symmetry of space group I4_1/amd."]}, "run_times": {"this_property": ["r²SCAN single point with band energies (10 atoms, 60 k-points, bands at 95 k-points): 18 s on 4 vCPUs (AMD EPYC).", "r²SCAN single point with band energies, 4 runs (10 atoms, 60 k-points): from 12 s (bands at 240 k-points) to 16 s (bands at 262 k-points) on 16 vCPUs (AMD EPYC), summing to 55 s.", "BoltzTraP2, band interpolation and Boltzmann transport (10 atoms, 3 bands, 577 irreducible k-points): 6 s on 4 vCPUs (AMD EPYC).", "Together these used 16 vCPU-minutes."]}}